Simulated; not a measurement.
{"material": "AlN with Mg on 6.25% of the cation sites and W on 2.08% of the cation sites, stress-free", "wanted": "its permittivity, stiffness and piezoelectric constants", "series": ["AlN with 3n Mg on cation sites and n W on cation sites, in a cell of 48 formula units, stress-free: the number n changes"], "method": "Plane-wave PAW DFT in our DFT code, at 0 K, in a neutral periodic cell of 48 formula units, Al44Mg3WN48, with a smooth cutoff centred at 570 eV (510 in HSE06). Structures were searched with the learned potential PET-MAD, and relaxed on the forces of r²SCAN+rVV10. The cations are in one fixed quasi-random arrangement. The cell's a and c are relaxed, and it keeps its hexagonal shape. Values in r²SCAN, PBEsol, LDA and HSE06 are each relaxed again in that functional, on its own lattice. Gaps are between the last filled and the first empty level on four k-points that include Γ, after a search for lower electronic states. Optical permittivities and Born charges are by perturbation theory, on k-points that our DFT code refines. The ions' harmonic response, the stiffness and the Berry phases are by finite differences on the k-point (¼, ¼, ¼), and in HSE06 on those four points.", "definitions": "Permittivities are relative and at fixed strain, stiffnesses are at fixed field, and piezoelectric constants are the proper ones. All are those of one domain, with no part from moving walls, hopping defects or a change of phase. Axis 3 is c, from a cation to the anion that it bonds along c, and the tensors are averaged about it. d33f = e33/C33 and e31f = e31 − e33·C13/C33 are a clamped film's, kt² = e33²/(e33² + ε₀·ε33·C33), and the sound speed is the longitudinal one at open circuit. The effective polar frequency is that at which one vibration with all the Born charges' strength would give the ions' part of the permittivity. The shifts are means along axis 3, for a field or a strain along it, and linearity is tested only there. Coordinations are Hoppe's effective ones.", "known_errors": ["Mean errors of r²SCAN+rVV10 against measurements at room temperature, with marks that were set beforehand: undoped wurtzites' stiffness, 5% on 15 values (mark 10%); undoped wurtzites' piezoelectric constants, 17% on 6 values (mark 20%); undoped wurtzites' static permittivity, 8% on 5 values (mark 15%); AlScN's stiffness, 5% on 14 values (mark 10%) and 8% on 6 changes with doping (mark 50%); AlScN's piezoelectric constants e, 10% on 11 values (mark 20%) and 22% on 2 changes with doping (mark 50%); AlScN's piezoelectric constants d, 13% on 7 values (mark 30%); d33 in wurtzite alloys other than AlScN, 57% on 4 values (mark 30%), which misses; their gain in d33, 37% on 6 changes with doping (mark 50%); AlN alloys' coupling, 36% on 7 values (mark 30%) and 65% on 2 changes with doping (mark 50%), which misses; AlN alloys' sound speed, 6% on 5 values (mark 7%) and 20% on 3 changes with doping (mark 50%); AlN alloys' static permittivity, 19% on 8 values (mark 20%); wurtzites' optical permittivity, 12% on 11 values (mark 10%) and 37% on 5 changes with doping (mark 50%), which misses.", "For AlN and its alloys alone, the sizes were off by these amounts: static permittivity −35 to +15% (9 values); constants e −13 to +24% (14 values); constants d −22 to +28% (9 values); coupling −4 to +94% (7 values); stiffness −16 to +14% (19 values); optical permittivity −6 to −3% (3 values).", "Most alloys' measured values are films' or resonators', and laboratories differ by up to about half, so that error may not all be the method's. Strained films, GaN's piezoelectric constants and hosts other than AlN, GaN and ZnO weren't checked against measurements.", "Against denser k-meshes, in three alloys, the semilocal permittivities, stiffnesses and e33 moved by 0.2% at most, and the shears' e by under 2%.", "In 8 polar cells VASP, along our DFT code's patterns of shifts, differed on average by 12.6% in the ions' part of ε33, 1.2% in e33 and 0.3% in C33.", "In 12 nitride alloys, the standard deviation between two or three quasi-random arrangements was 0 to 8% in e33, 1 to 12% in d33f and 0 to 5% in ε33."], "phases": {"wurtzite": {"static_permittivity_33": {"r²SCAN+rVV10": 9.9, "r²SCAN": 9.92, "PBEsol": 10.66, "LDA": 10.41, "HSE06": 9.89}, "static_permittivity_11": {"r²SCAN+rVV10": 8.11, "r²SCAN": 8.13, "PBEsol": 8.66, "LDA": 8.45, "HSE06": 8.07}, "optical_permittivity_33": {"r²SCAN+rVV10": 4.62, "r²SCAN": 4.6, "PBEsol": 5.06, "LDA": 4.97, "HSE06": 4.48}, "optical_permittivity_11": {"r²SCAN+rVV10": 4.35, "r²SCAN": 4.34, "PBEsol": 4.73, "LDA": 4.65, "HSE06": 4.25}, "e33_C_per_m2": {"r²SCAN+rVV10": 1.67, "r²SCAN": 1.61, "PBEsol": 1.75, "LDA": 1.85, "HSE06": 1.66}, "e31_C_per_m2": {"r²SCAN+rVV10": -0.61, "r²SCAN": -0.58, "PBEsol": -0.65, "LDA": -0.67, "HSE06": -0.61}, "e15_C_per_m2": {"r²SCAN+rVV10": -0.29, "r²SCAN": -0.28, "PBEsol": -0.32, "LDA": -0.34, "HSE06": -0.3}, "d33_pm_per_V": {"r²SCAN+rVV10": 6.6, "r²SCAN": 6.3, "PBEsol": 7.8, "LDA": 7.9, "HSE06": 6.7}, "d31_pm_per_V": {"r²SCAN+rVV10": -2.5, "r²SCAN": -2.4, "PBEsol": -3.0, "LDA": -3.1, "HSE06": -2.6}, "d15_pm_per_V": {"r²SCAN+rVV10": -2.6, "r²SCAN": -2.4, "PBEsol": -3.1, "LDA": -3.1, "HSE06": -2.6}, "d33f_pm_per_V": {"r²SCAN+rVV10": 4.96, "r²SCAN": 4.78, "PBEsol": 5.7, "LDA": 5.76, "HSE06": 4.99}, "e31f_C_per_m2": {"r²SCAN+rVV10": -1.14, "r²SCAN": -1.09, "PBEsol": -1.26, "LDA": -1.33, "HSE06": -1.15}, "thickness_coupling_kt2_percent": {"r²SCAN+rVV10": 8.6, "r²SCAN": 8.0, "PBEsol": 9.6, "LDA": 10.3, "HSE06": 8.6}, "C33_GPa": {"r²SCAN+rVV10": 336, "r²SCAN": 336, "PBEsol": 308, "LDA": 321, "HSE06": 333}, "C11_GPa": {"r²SCAN+rVV10": 382, "r²SCAN": 381, "PBEsol": 354, "LDA": 371, "HSE06": 381}, "C12_GPa": {"r²SCAN+rVV10": 138, "r²SCAN": 135, "PBEsol": 133, "LDA": 141, "HSE06": 138}, "C13_GPa": {"r²SCAN+rVV10": 108, "r²SCAN": 106, "PBEsol": 107, "LDA": 114, "HSE06": 109}, "C44_GPa": {"r²SCAN+rVV10": 115, "r²SCAN": 116, "PBEsol": 105, "LDA": 109, "HSE06": 116}, "sound_speed_along_c_km_per_s": {"r²SCAN+rVV10": 10.31, "r²SCAN": 10.3, "PBEsol": 9.95, "LDA": 10.08, "HSE06": 10.26}, "gap_eV": {"r²SCAN+rVV10": 2.07, "r²SCAN": 2.08, "PBEsol": 1.79, "LDA": 1.76, "HSE06": 3.07}, "lattice_constants_A": {"r²SCAN+rVV10": [3.129, 4.986], "r²SCAN": [3.133, 4.993], "PBEsol": [3.139, 4.994], "LDA": [3.114, 4.953], "HSE06": [3.131, 4.983]}, "what_explains_them_in_r²SCAN+rVV10": {"c_over_a": 1.593, "mean_u": 0.3832, "least_and_most_buckling_of_a_column_A": [0.47, 0.62], "volume_per_cation_site_A3": 21.14, "density_g_per_cm3": 3.463, "by_element": {"Al": {"coordination": 3.9, "bond_A": 1.89, "bader_charge_e": 2.5, "born_charge_11_33_e": [2.56, 2.71], "shift_against_N_pm_per_MV_per_cm": 0.22, "shift_against_N_pm_per_percent_of_strain": 0.94}, "Mg": {"coordination": 3.9, "bond_A": 2.03, "bader_charge_e": 1.69, "born_charge_11_33_e": [1.79, 2.02], "shift_against_N_pm_per_MV_per_cm": 0.29, "shift_against_N_pm_per_percent_of_strain": 1.36}, "W": {"coordination": 4.0, "bond_A": 1.872, "bader_charge_e": 2.52, "born_charge_11_33_e": [3.37, 4.51], "shift_against_N_pm_per_MV_per_cm": 0.26, "shift_against_N_pm_per_percent_of_strain": 2.61}, "N": {"coordination": 3.9, "bond_A": 1.896, "bader_charge_e": -2.45, "born_charge_11_33_e": [-2.52, -2.7]}}, "effective_polar_frequency_11_33_per_cm": [657, 591], "ions'_part_of_the_permittivity_33": {"linear": 5.28, "between fields of ±1 MV/cm": 5.28}, "with_the_ions_clamped": {"e33_C_per_m2": -0.42, "C33_GPa": 455}, "ions'_part_of_e33_C_per_m2": {"linear": 2.09, "between strains of ±0.5%": 2.09}}}}, "changes": {"from": "AlN, stress-free", "the wurtzite phase's static permittivity along c": {"r²SCAN+rVV10": 0.75, "r²SCAN": 0.75, "PBEsol": 0.87, "LDA": 0.88, "HSE06": 0.74, "methods_agree_on_the_sign": "yes"}, "the wurtzite phase's e33, in C/m²": {"r²SCAN+rVV10": 0.16, "r²SCAN": 0.15, "PBEsol": 0.16, "LDA": 0.21, "HSE06": 0.13, "methods_agree_on_the_sign": "yes"}, "the wurtzite phase's d33 with its plane clamped, in pm/V": {"r²SCAN+rVV10": 1.04, "r²SCAN": 0.97, "PBEsol": 1.22, "LDA": 1.33, "HSE06": 0.97, "methods_agree_on_the_sign": "yes"}, "the wurtzite phase's thickness coupling kt², in %": {"r²SCAN+rVV10": 1.8, "r²SCAN": 1.6, "PBEsol": 2.0, "LDA": 2.4, "HSE06": 1.5, "methods_agree_on_the_sign": "yes"}, "the wurtzite phase's C33, in GPa": {"r²SCAN+rVV10": -48, "r²SCAN": -48, "PBEsol": -46, "LDA": -50, "HSE06": -48, "methods_agree_on_the_sign": "yes"}}, "r²SCAN+rVV10_structure_of_the_wurtzite_phase": {"cell_A": [[9.388, 0.0, 0.0], [0.0, 10.841, 0.0], [0.0, 0.0, 9.972]], "fractional_positions": {"Al": "0.9997 0.0000 0.0011; 0.1653 0.2496 0.0022; 0.0010 0.1655 0.2515; 0.1630 0.4156 0.2522; 0.9991 0.9982 0.4988; 0.1649 0.2508 0.4978; 0.0002 0.1648 0.7495; 0.1593 0.4137 0.7528; 0.9998 0.5017 0.0018; 0.1650 0.7506 0.0020; 0.9998 0.6683 0.2505; 0.1643 0.9157 0.2507; 0.9987 0.5000 0.4978; 0.1651 0.7521 0.4970; 0.0006 0.6679 0.7503; 0.1662 0.9169 0.7509; 0.3328 0.9982 0.0014; 0.5002 0.2415 0.0053; 0.3305 0.1668 0.2515; 0.5022 0.4145 0.2522; 0.5009 0.2475 0.4875; 0.3246 0.1604 0.7533; 0.3259 0.5046 0.0063; 0.4991 0.7517 0.0019; 0.3334 0.6722 0.2518; 0.4999 0.9161 0.2507; 0.5014 0.7523 0.4989; 0.3320 0.6762 0.7520; 0.4989 0.9188 0.7514; 0.6677 0.9980 0.0015; 0.8347 0.2491 0.0025; 0.6684 0.1645 0.2503; 0.8336 0.4146 0.2499; 0.6680 0.9969 0.4981; 0.8341 0.2489 0.4981; 0.6743 0.1608 0.7520; 0.8415 0.4132 0.7522; 0.6753 0.5035 0.0048; 0.8361 0.7521 0.0020; 0.8355 0.9168 0.2504; 0.6705 0.5008 0.4897; 0.8338 0.7503 0.4997; 0.6681 0.6762 0.7502; 0.8350 0.9172 0.7500", "Mg": "0.3326 0.9982 0.4961; 0.3308 0.5019 0.4854; 0.6662 0.6690 0.2501", "W": "0.5002 0.4156 0.7457", "N": "0.0001 0.0024 0.1898; 0.1652 0.2505 0.1901; 0.9988 0.1651 0.4424; 0.1530 0.4120 0.4388; 0.0000 0.0004 0.6915; 0.1662 0.2506 0.6922; 0.9999 0.1672 0.9399; 0.1665 0.4169 0.9419; 0.9985 0.5001 0.1903; 0.1657 0.7488 0.1898; 0.9987 0.6649 0.4421; 0.1532 0.9123 0.4367; 0.9998 0.5005 0.6913; 0.1656 0.7500 0.6910; 0.0004 0.6658 0.9397; 0.1653 0.9161 0.9424; 0.3317 0.0017 0.1924; 0.4999 0.2482 0.1916; 0.3322 0.1784 0.4385; 0.5125 0.4117 0.4434; 0.3325 0.9993 0.7029; 0.4995 0.2491 0.6931; 0.3330 0.1682 0.9425; 0.4997 0.4155 0.9351; 0.3338 0.4991 0.1949; 0.4893 0.7558 0.1854; 0.3334 0.6795 0.4395; 0.5127 0.9127 0.4374; 0.3350 0.4993 0.7033; 0.4993 0.7514 0.6940; 0.3324 0.6662 0.9403; 0.5013 0.9177 0.9416; 0.6680 0.0006 0.1901; 0.8347 0.2482 0.1920; 0.6684 0.1647 0.4421; 0.8336 0.4152 0.4423; 0.6672 0.9996 0.6912; 0.8330 0.2500 0.6910; 0.6671 0.1671 0.9407; 0.8345 0.4158 0.9399; 0.6665 0.4879 0.1874; 0.8445 0.7561 0.1874; 0.6681 0.6653 0.4574; 0.8337 0.9163 0.4419; 0.6670 0.4991 0.6956; 0.8358 0.7512 0.6928; 0.6674 0.6664 0.9406; 0.8336 0.9178 0.9394"}}, "run_times": ["one phase's search with PET-MAD, and its r²SCAN+rVV10 relaxations in our DFT code, 2 runs (96 atoms): 286 to 386 s each on 8 vCPUs (Intel Xeon).", "r²SCAN+rVV10 relaxations and responses to fields and strains, for 1 phase, in our DFT code (96 atoms): 1,003 s on 16 vCPUs (AMD EPYC).", "the phases relaxed again in r²SCAN, in our DFT code, with steps from PET-MAD (96 atoms): 89 s on 8 vCPUs (Intel Xeon).", "r²SCAN relaxations and responses to fields and strains, for 1 phase, in our DFT code (96 atoms): 391 s on 16 vCPUs (AMD EPYC).", "the phases relaxed again in PBEsol, in our DFT code, with steps from PET-MAD (96 atoms): 41 s on 8 vCPUs (Intel Xeon).", "PBEsol relaxations and responses to fields and strains, for 1 phase, in our DFT code (96 atoms): 258 s on 16 vCPUs (AMD EPYC).", "the phases relaxed again in LDA, in our DFT code, with steps from PET-MAD (96 atoms): 28 s on 8 vCPUs (AMD EPYC).", "LDA relaxations and responses to fields and strains, for 1 phase, in our DFT code (96 atoms): 319 s on 16 vCPUs (AMD EPYC).", "HSE06 relaxations and responses to fields and strains, for 1 phase, in our DFT code (96 atoms): 5,765 s on 16 vCPUs (Intel Xeon)."]}